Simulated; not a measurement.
{"formula": "La4Ag2N", "space_group": "I4/mmm", "property": "magnetic ground state among collinear orders", "method": {"name": "r²SCAN", "program": "dft", "known_error": "On metals with no moment on V to Ni or in an f shell in our tests, it told rightly whether a magnet has a net moment or is an antiferromagnet in 4 of 7, gave moments to 7 of 18 that have no magnetic order, and made weak magnets' moments several times too large. Its competing phases and elements may have used any of our builds. Put on one zero, their energies agreed within 0.13 meV per atom in nine of ten, but about one magnetic run in fifty ended in another state."}, "notes": ["The moments are spins alone, and a site's is that within a sphere whose radius is about 0.4 of its atom's shortest bond.", "A label such as La1 counts that element's sites, in the structure's order.", "This is the lowest state found from eight collinear starts."], "caution": "Some of these results are doubtful; see the notes after them.", "values": {"magnetic_order": "ferromagnetic", "kind_of_order_is_decided_in_this_method": false, "net_moment_μB_per_formula_unit": 0.37, "magnetisation_T": 0.022, "site_moments_μB": {"La1": 0.03}, "spin_polarisation_at_fermi_level_percent": -7}, "structure": {"cell": {"a": 5.133, "c": 14.971}, "sites": [["La", "4c", 0, 0.5, 0], ["La", "4e", 0, 0, 0.1728], ["Ag", "4e", 0, 0, 0.372], ["N", "2a", 0, 0, 0]], "relaxed_in": "r²SCAN", "starting_structure": "a calculated one from the Alexandria database"}, "ground_state": {"method": "r²SCAN", "program": "dft", "energy_above_hull_meV_per_atom": 60}, "notes_on_the_results": {"notes": ["Its moments are too faint for the states to be ranked, so the kind of order isn't decided.", "The polarisation is averaged over about 0.1 eV, and is negative since it favours the minority spin.", "Another structure of this formula, one from Alexandria in space group C2/m, lies 46 meV per atom below the crystal.", "The pairs that N bridges at over 140° are La–N–La at 5.13 Å (180°). DFT often gives a metal weak moments that the real one lacks, so this one's may not be real."]}}